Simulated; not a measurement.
{"formula": "Ba5Si3", "space_group": "P4/ncc", "property": "surface energy and work function", "of": {"face": "(1 1 2)", "termination": "Ba, with Ba at 0.39 Å and Ba at 0.60 Å beneath it as cut"}, "method": {"name": "r²SCAN on a slab", "program": "dft", "known_error": "In our r²SCAN tests on four faces of Fe and Ni, work functions were 0.25 to 1.0 eV too low, and Fe's mean surface energy matched measurement; other magnets' are untested."}, "notes": ["The slab was started in the crystal's magnetic order, and no other was tried at the face.", "The surface stress is rough: in our test on one face of a metal, it went from 0.8 to 1.9 N/m with the mesh and the thickness.", "The cut breaks 11.4 Ba–Ba (3.73 to 4.16 Å) and 11.4 Ba–Si (3.37 to 3.68 Å) bonds per nm², for the two new faces together.", "The slab is bare and stoichiometric. A learned potential (PET-OMat) chose its cut and starting positions, from which r²SCAN relaxed it. A reconstruction may have been missed, and no other thickness was tried."], "caution": "The crystal's structure or ground state is in some doubt; see the notes after the results.", "structure": {"origin_choice": 2, "cell": {"a": 8.51, "c": 16.574}, "sites": [["Ba", "4c", 0.25, 0.25, 0.2166], ["Ba", "16g", 0.0515, 0.5813, 0.1096], ["Si", "4c", 0.25, 0.25, 0.0099], ["Si", "8f", 0.1486, 0.8514, 0.25]], "relaxed_in": "r²SCAN", "starting_structure": "a measured one from the Crystallography Open Database", "slab": {"atoms": 96, "thickness_A": 14.6, "surface_cell": {"a": 12.03, "b": 20.48, "gamma": 90.0}}}, "values": {"surface_energy_J_per_m2": 0.46, "work_function_eV": 1.94, "tensile_surface_stress_averaged_over_directions_N_per_m": 0.9, "outer_atoms_move_out_from_slab_middle_A": {"Ba": -0.12}}, "ground_state": {"method": "r²SCAN", "program": "dft", "energy_above_hull_meV_per_atom": 13, "magnetic_order": "ferromagnetic", "kind_of_order_is_decided_in_this_method": false}, "notes_on_the_results": {"notes": ["The remaining notes are on the crystal's structure and ground state.", "Learned potentials relaxed some other structures of this formula and put them higher, and DFT didn't calculate them, so one may still be lower.", "DFT often gives a metal weak moments that the real one lacks, so this one's may not be real."]}, "run_times": {"this_property": ["The learned potential PET-OMat, first guess at the structure, which DFT may not use (32 atoms): 8 s on 4 vCPUs (AMD EPYC).", "The learned potential PET-OMat, screening and relaxations of candidate slabs, 4 runs: from 71 s (at most 96 atoms, 1 face) to 4.8 min (at most 96 atoms, 12 faces) on 16 vCPUs, summing to 9.1 min.", "r²SCAN relaxation in a fixed cell, 4 runs (spin-polarised, cell with vacuum): from 53 s (32 atoms, 25 k-points, 4 steps) to 8.3 min (64 atoms, 15 k-points, 11 steps) on 16 vCPUs (AMD EPYC), summing to 22 min.", "r²SCAN single point, 7 runs (spin-polarised): from 50 s (32 atoms, 49 k-points, cell with vacuum) to 5.6 min (96 atoms, 15 k-points, cell with vacuum) on 16 vCPUs (AMD EPYC), summing to 21 min.", "Together these used 14 vCPU-hours.", "These runs were for 4 cuts of its faces together."]}}